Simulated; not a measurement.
{"formula": "Sr2Pt4ZnSb3", "space_group": "P-4m2", "property": "Mössbauer parameters", "of": {"nucleus": "121Sb"}, "method": {"name": "r²SCAN", "program": "dft", "known_error": "In our tests its isomer shifts missed 16 measured ones by 0.5 mm/s on average, and its quadrupole couplings missed 83 measured ones of various elements, three of them Sb's, by 10% in the median."}, "notes": ["The parameters are for atoms at rest. Velocities are for the γ ray of 37.13 keV. The coupling is eQVzz, for the ground level's tabulated quadrupole moment Q of −543 mb (Stone, IAEA, INDC(NDS)-0833, 2021). A site's number counts its element's sites in the structure's order.", "The isomer shift is against InSb, from the density at the nucleus by a straight line that is fitted to the measured shifts of 16 sites. In our tests that line put InSb itself at +0.47 mm/s, and not at zero. How well it ranks similar crystals hasn't been tested.", "Spin–orbit coupling is left out, which can move the gradients at and beside Pt and Sb. In our tests it moved some heavy elements' by next to nothing, and Bi's in Bi₂Se₃ by over half.", "Where the asymmetry is near 1, the signs and Vzz's axis say little."], "caution": "Some of these results are doubtful; see the notes after them.", "structure": {"cell": {"a": 4.625, "c": 10.45}, "sites": [["Sr", "2g", 0, 0.5, 0.2496], ["Pt", "1a", 0, 0, 0], ["Pt", "1b", 0.5, 0.5, 0], ["Pt", "2g", 0, 0.5, 0.6184], ["Zn", "1c", 0.5, 0.5, 0.5], ["Sb", "1d", 0, 0, 0.5], ["Sb", "2g", 0, 0.5, 0.8701]], "relaxed_in": "r²SCAN", "starting_structure": "a calculated one from the Alexandria database"}, "values": {"sites": {"Sb1": {"isomer_shift_mm_per_s": 1.85, "quadrupole_coupling_mm_per_s": 2.61, "Vzz_1e21_V_per_m2": -5.96, "asymmetry": 0, "Vzz_axis": "along c"}, "Sb2": {"isomer_shift_mm_per_s": 1.58, "quadrupole_coupling_mm_per_s": -0.47, "Vzz_1e21_V_per_m2": 1.08, "asymmetry": 0.88, "Vzz_axis": "along c (towards a neighbouring Pt)"}}, "mean_isomer_shift_mm_per_s": 1.67}, "ground_state": {"method": "r²SCAN", "program": "dft", "energy_above_hull_meV_per_atom": 15, "magnetic_order": "none"}, "notes_on_the_results": {"notes": ["At Sb2, a coarser mesh of k-points changes the quadrupole coupling by 0.05 mm/s.", "By Löwdin's projections, Sb1's valence shell holds 1.53 s and 3.65 p electrons, of which the p orbital along the axis of Vzz holds 1.22 electrons, and the two across it 1.22 each on average; Sb2's valence shell holds 1.53 s and 3.46 p electrons, of which the p orbital along the axis of Vzz holds 1.12 electrons, and the two across it 1.17 each on average. These counts move charge from anions to cations, so they compare only between sites with like neighbours, and to about 0.03 electron. In our tests an imbalance of under 0.2 electron followed the gradient poorly. In a few test crystals an s electron was worth about −19 mm/s of shift, and a p electron +1."]}, "run_times": {"this_property": ["r²SCAN single point with electric field gradients (10 atoms, 1,800 k-points): 21 s on 16 vCPUs (AMD EPYC).", "r²SCAN single point with electric field gradients (10 atoms, 800 k-points): 62 s on 4 vCPUs (AMD EPYC).", "r²SCAN single point (10 atoms, 384 k-points): 42 s on 4 vCPUs (AMD EPYC).", "Together these used 13 vCPU-minutes."]}}